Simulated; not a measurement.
{"title": "A matched pair for the selective deposition of Ru: Ru(tmm)(CO)₃, with AcOH as the inhibitor, on Ru(0001) and on SiO₂", "precursor": "Ru(tmm)(CO)₃ [tricarbonyl(trimethylenemethane)ruthenium]", "inhibitor": "AcOH [acetic acid]", "co-reactant": "H₂ [hydrogen]", "series": ["Selective deposition: Ru(tmm)(CO)₃ [tricarbonyl(trimethylenemethane)ruthenium], after AcOH [acetic acid], on two surfaces. The first is each member in turn, and the second is amorphous SiO₂ with 4.1 OH per nm²", "Selective deposition: each precursor, after AcOH [acetic acid], on two surfaces. The first is bare Ru(0001), and the second is amorphous SiO₂ with 4.1 OH per nm²", "Selective deposition: Ru(tmm)(CO)₃ [tricarbonyl(trimethylenemethane)ruthenium], after each inhibitor, on two surfaces. The first is bare Ru(0001), and the second is amorphous SiO₂ with 4.1 OH per nm²", "Selective deposition: Ru(tmm)(CO)₃ [tricarbonyl(trimethylenemethane)ruthenium], after AcOH [acetic acid], on two surfaces. The first is bare Ru(0001), and the second is each member in turn"], "method": "Plane-wave PAW DFT, on periodic slabs. Learned potentials quenched any glass and proposed the poses and paths, and r²SCAN+rVV10 refined the lowest, so it gives the structures, bond lengths and charges. The other functionals' energies are single points on those structures, with hybrids only where the slab has a gap. A lower pose or path may exist, and only a few sorts of first reaction were searched. On a layer those were up to three sorts at what is left of the surface, and one attack on the inhibitor.", "known_errors": "Such calculations failed our test of whether they predict a measured selectivity. A kinetic rule, which we fixed beforehand, turned their energies into a call of growth on one surface, on the other, or with no selectivity. It was right for 22 of 50 published cases (44%), where always saying “no selectivity” is right for 25. Of the 25 selective cases it got 6 and had 3 backwards, and it called 9 of the other 25 selective. Where all the functionals agreed it was right for 19 of 38. On 24 further cases it got 11, as does that same guess. This tests the slabs, the energies and that rule together, and says nothing of any one energy's accuracy. The simpler comparisons of rates that are given here weren't tested themselves, and neither they nor the methods' agreement should be read as a forecast of whether or where a film grows. Each surface is one small, ideal patch, which is taken to stay as it is. A rate is that of the most reactive site that was found, however scarce, so a face with few such sites can seem as reactive as one with many. Steps, grain boundaries, dirt, later reactions, the precursor's decomposition in the gas and the growth of nuclei are left out, so a ratio of first steps' rates isn't a film's selectivity. This method's transition states missed our check against measurements: r²SCAN+rVV10 put 18 of 19, mostly of small molecules on silicon and metals, lower against the gas than experiments do, and was off by 0.38 eV on average (76% of their mean size, or 3.7 decades in a rate at 250 °C), and rev-vdW-DF2 by 0.30 eV (59%). A second check judged r²SCAN+rVV10's mean errors by pass marks that we fixed beforehand. Its measurements are mostly of small molecules, and its desorptions mostly of weakly bound ones, near 200 K. The 55 free-energy barriers to desorption from metals were 22% off, mostly too high, which passes, but is no better than guessing one value for all (rev-vdW-DF2 was 30% off, mostly too low, and misses). Without Au and Ag r²SCAN+rVV10's error is 32%, which would miss. The 31 on bare oxides and graphite were 18% off, which passes (rev-vdW-DF2 was 29% off, and misses). The 20 prefactors of desorption were 1.5 decades off, mostly too high, which only just passes, but is no better than guessing one value for all. The 16 free-energy barriers to a first reaction on metals were 26% off, mostly too low, which misses (rev-vdW-DF2 was 26% off, mostly too low, and misses). The 14 free-energy barriers to a layer's decomposition on metals were 51% off, mostly too high, which misses, and is no better than guessing one value for all (rev-vdW-DF2 was 50% off, and misses). The worst was four times too high, in a perfect layer that left its fragments no free site, and 3 more layers gave no value. The 10 chances that a precursor reacts at a collision were 4.2 decades off, too high in 8, which misses, and is no better than guessing one value for all (rev-vdW-DF2 was 4.0 decades off, too high in 8, and misses). About half of those references are our estimates from the dose that saturates a face, whereas the calculation is for its best site. The 12 chances that H₂ or CH₄ reacts at a collision with a metal were 1.6 decades off, too high in 12, which passes (rev-vdW-DF2 was 1.0 decades off, too high in 10, and passes). The 43 full layers' densities were 27% off, which misses. On metals the outcome was right for 42 of 43 molecules that react on heating, and 18 of 27 that leave whole, which misses. Another 5 of its slowest cases hadn't ended. No rate was checked for a precursor of Mo, Ru or Hf, on a native oxide, or for any precursor on a layer. The SiO₂ slab isn't in its lowest form. The values here count from the slab as it was prepared, unless they say otherwise.", "definitions": "Energies are electronic ones, in eV, with no zero-point term. A binding energy, a top and a reaction energy count from the surface and the molecule apart, and are negative where they lie lower. A reaction's top is its highest saddle, or what stands in for one, and its products may lie higher still. Its barrier is that top above the whole molecule's bound state, as it's given. No barrier was searched between that state and the gas or a path's start, so the desorption barrier is taken as the binding's size. A reaction's values are those of the site where its path was followed, and its product may lie lower at another. A table of the fastest reaction's rates takes each method's own fastest at each temperature. But on a layer each reaction's way in from the gas was followed too, and gives the top where it's the harder step. A layer's loss counts from the intact layer, with any co-reactant apart. It's that of one of the better-held molecules, so a weaker one may go sooner, and the last ones later. A method that has no value for it is given r²SCAN+rVV10's in the fates. Those and the uptakes are a freshly dosed layer's, before any co-reactant. A star marks what is bound to the surface, and ·H a molecule or ligand that has taken up a hydrogen.", "rates": {"about": "Rates are by transition-state theory, from each named method's energies on r²SCAN+rVV10's structures, with a value for each temperature. The spread is the range of the methods' logarithms. rev-vdW-DF2 and optB88-vdW are close kin, so their agreement shows little. Gases are ideal, with their translation, rigid rotation, symmetry number and spin. Calculated vibrations are r²SCAN+rVV10's harmonic ones, of the whole molecule and of the surface's light atoms that it engages. A small imaginary one counts as real, and any under 50 cm⁻¹ is raised to that. Estimated vibrations come from a rule of ours, which turns a gas's rigid motions into soft vibrations and is fitted to calculated ones, so their prefactors are only typical ones. On 919 calculated states, most of them outside that fit, it misses the free energy's thermal part by 12% on average (about 13-fold in a rate at 280 °C), and by far more with bulky ligands, so it's shifted to match a like calculated state where there is one. For a bulky precursor that is bonded or reacting on an insulator's layer, that shift instead comes from fits of ours to how tightly its structure is held, made on about 4,000 calculated states. With each face left out in turn, they miss those states' thermal part by 5% on average (about threefold in a rate at 250 °C). They're less sure in the most crowded states, and at a top that is no saddle. On a conductor's layer the same fits are used, and are less sure, since they were made on insulators. They're corrected there by half of their mean miss on the clean face, for that precursor or else for others. Every site is taken to cover 0.2 nm², to match the calculated one, to ignore its neighbours and to trap each molecule that strikes it while it's empty. Desorption follows from that by detailed balance. “At once” marks a constant over kT/h, about 10¹³ s⁻¹, where this theory fails and no spread is given. A reaction's rate is how fast an unreacted site is converted for good, if that were its only reaction. A product can fall back until its by-product leaves, or until a further step uses it up, which is assumed to take a second. Only the time that a site spends unreacted is counted, so a rate can exceed that step's. A layer's group that leaves as a molecule counts as lost only once it's in the gas. An H atom that splits off an arriving molecule on a metal is assumed not to return. The rate includes the wait for a molecule, so it can't exceed the collisions, and methods that all reach that limit may still differ on the barrier. Tunnelling, other conformers and a weakly bound molecule's free gliding are left out, so the spread isn't the whole error. These are single steps on an ideal face, and not rates of growth.", "celsius": [150, 250, 350], "pressures_Pa": {"precursor": 10, "inhibitor": 100, "co-reactant": 100}}, "surfaces": {"Ru(0001)": {"is": "bare Ru(0001)", "work_function_eV": {"r²SCAN+rVV10": 5.15}}, "SiO₂": {"is": "amorphous SiO₂ with 4.1 OH per nm²", "note": "This is one patch of 1.5 nm² of one glass, whose sites differ from each other and from other patches'. It has strained small rings, and hollows about 5 Å deep.", "its_form_here": "These are the values of another form of the surface, 0.02 eV below the prepared one in r²SCAN+rVV10, to which it relaxed once a molecule was taken off.", "slab's_band_edges_from_the_vacuum_eV": {"r²SCAN+rVV10": {"highest_filled": -7.92, "lowest_empty": -1.73}, "HSE06-D3(BJ)": {"highest_filled": -8.86, "lowest_empty": -1.55}}}}, "precursor_on_the_clean_surfaces": {"Ru(0001)": {"cell": "1.01 nm², 64 atoms before the gas, 3×3 k-points and 540 eV", "doubts": ["Some of these results are doubtful; see the notes after them."], "whole_molecule": {"held_by": "10 bonds between its C and the face's Ru, 3 bonds between its Ru and the face's Ru and 1 bond between its O and the face's Ru", "shortest_distances_Å": {"its C to the face's Ru": 2.0, "its Ru to the face's Ru": 2.66, "its O to the face's Ru": 2.19}, "its_most_stretched_bond": "Ru–C, by 61%", "bader_charge_of_the_bound_molecule_e": -1.39, "binding_energy_eV": {"r²SCAN+rVV10": -4.17, "rev-vdW-DF2": -3.54, "optB88-vdW": -3.2, "spread": "0.97 eV (23%)"}, "vibrations": "calculated", "desorption": {"log10_prefactor_per_second_at_250_C": 18.9, "log10_rate_constant_per_second": {"r²SCAN+rVV10": [-32.3, -22.5, -15.8], "rev-vdW-DF2": [-24.7, -16.3, -10.7], "optB88-vdW": [-20.7, -13.1, -8.0], "spread": [11.6, 9.4, 7.8]}}}, "fastest_reaction_by_r²SCAN+rVV10_at_250_C": {"equation": "Ru(tmm)(CO)₃ → C₇H₅O₃Ru* + H*, by C–H scission", "doubts": ["Its top is the highest structure on the lowest way through all that DFT's search calculated, and may be no true saddle.", "Some of these results are doubtful; see the notes after them."], "sort": "scission of one of its C–H bonds", "lengths_at_its_top_Å": {"C–H, parting": 1.57}, "bader_charge_of_the_gas's_atoms_at_its_end_e": -1.74, "barrier_eV": {"r²SCAN+rVV10": 0.26, "rev-vdW-DF2": 0.26, "optB88-vdW": 0.31, "spread": "0.05 eV (19%)"}, "top_eV": {"r²SCAN+rVV10": -3.91, "rev-vdW-DF2": -3.27, "optB88-vdW": -2.89, "spread": "1.02 eV (26%)"}, "reaction_energy_eV": {"r²SCAN+rVV10": -4.55, "rev-vdW-DF2": -3.88, "optB88-vdW": -3.49, "spread": "1.06 eV (23%)"}, "vibrations": "calculated", "log10_prefactor_per_second_at_250_C": 13.1, "notes_on_the_results": {"doubts": ["An approximate top stands in for its transition state, so its rate is rough."]}}, "log10_rate_of_the_fastest_reaction_per_site_per_second": {"r²SCAN+rVV10": [4.2, 4.2, 4.1], "rev-vdW-DF2": [4.2, 4.2, 4.1], "optB88-vdW": [4.2, 4.2, 4.1], "spread": [0.0, 0.0, 0.0]}, "other_reactions": [{"equation": "Ru(tmm)(CO)₃ → Ru(tmm)(CO)₂* + CO*", "doubts": ["Some of these results are doubtful; see the notes after them."], "r²SCAN+rVV10": {"reaction_energy_eV": -4.26}, "notes_on_the_results": {"doubts": ["At 250 °C its product mostly falls back.", "Its top has no imaginary vibration among the atoms that were moved, so it's very flat, or needs more of the face to move.", "Its reaction energy is that of a lower form of the product, to which no way was calculated."]}}], "notes_on_the_results": {"doubts": ["The bound molecule has a bond far longer than in the gas (Ru–C, by 61%), so it's only loosely called whole. Its binding, and the barriers that count from it, are those of a molecule that has already opened or partly come apart."]}}, "SiO₂": {"cell": "1.45 nm², 101 atoms before the gas, 1×1 k-points and 540 eV", "whole_molecule": {"held_by": "1 hydrogen bond between its O and the face's H", "shortest_distances_Å": {"its O to the face's H": 2.04}, "bader_charge_of_the_bound_molecule_e": 0.04, "binding_energy_eV": {"r²SCAN+rVV10": -0.86, "rev-vdW-DF2": -0.73, "optB88-vdW": -1.06, "HSE06-D3(BJ)": -0.93, "ωB97M-V": -0.89, "spread": "0.33 eV (38%)"}, "vibrations": "calculated", "desorption": {"log10_prefactor_per_second_at_250_C": 17.6, "log10_rate_constant_per_second": {"r²SCAN+rVV10": [8.8, 10.5, 11.6], "rev-vdW-DF2": [10.3, 12.7], "optB88-vdW": [6.3, 8.5, 9.9], "HSE06-D3(BJ)": [7.9, 9.8, 11.0], "ωB97M-V": [8.4, 10.2, 11.4]}}}, "fastest_reaction_by_r²SCAN+rVV10_at_250_C": {"equation": "O–H* + Ru(tmm)(CO)₃ → O–Ru(CO)₃(tmm·H)*", "doubts": ["Some of these results are doubtful; see the notes after them."], "sort": "addition of the face's O–H to its tmm ligand and its Ru", "lengths_at_its_top_Å": {"O–H, parting": 1.51, "H–C, forming": 1.3, "Ru–O, forming": 3.41}, "bader_charge_of_the_gas's_atoms_at_its_end_e": 0.73, "barrier_eV": {"r²SCAN+rVV10": 1.03, "rev-vdW-DF2": 0.96, "optB88-vdW": 0.96, "HSE06-D3(BJ)": 1.05, "ωB97M-V": 1.02, "spread": "0.09 eV (9%)"}, "top_eV": {"r²SCAN+rVV10": 0.17, "rev-vdW-DF2": 0.24, "optB88-vdW": -0.1, "HSE06-D3(BJ)": 0.12, "ωB97M-V": 0.13, "spread": "0.34 eV (200%)"}, "reaction_energy_eV": {"r²SCAN+rVV10": -1.23, "rev-vdW-DF2": -1.05, "optB88-vdW": -1.39, "HSE06-D3(BJ)": -1.19, "ωB97M-V": -1.33, "spread": "0.34 eV (28%)"}, "vibrations": "calculated", "log10_prefactor_per_second_at_250_C": 12.0, "notes_on_the_results": {"doubts": ["By r²SCAN+rVV10 at 250 °C its product mostly falls back, so its rate rests on the assumed further step, and would be higher if that is quicker.", "Its reaction energy is that of a lower form of the product, to which no way was calculated."]}}, "log10_rate_of_the_fastest_reaction_per_site_per_second": {"r²SCAN+rVV10": [-3.4, -3.8, -5.5], "rev-vdW-DF2": [-4.3, -5.5, -6.9], "optB88-vdW": [-0.3, -2.2, -4.2], "HSE06-D3(BJ)": [-2.8, -4.1, -5.8], "ωB97M-V": [-3.0, -3.0, -4.6], "spread": [4.0, 3.3, 2.7]}, "other_reactions": [{"equation": "Ru(tmm)(CO)₃ → Ru(tmm)(CO)₂* + CO", "doubts": ["Some of these results are doubtful; see the notes after them."], "r²SCAN+rVV10": {"reaction_energy_with_the_by_product_in_the_gas_eV": 0.93}, "notes_on_the_results": {"doubts": ["Its saddle is very loose, or another motion's."]}}]}}, "inhibitor_on_the_clean_surfaces": {"Ru(0001)": {"cell": "1.01 nm², 64 atoms before the gas, 3×3 k-points and 540 eV", "whole_molecule": {"held_by": "1 bond between its O and the face's Ru", "shortest_distances_Å": {"its O to the face's Ru": 2.15}, "its_most_stretched_bond": "O–H, by 4%", "bader_charge_of_the_bound_molecule_e": -0.04, "binding_energy_eV": {"r²SCAN+rVV10": -1.11, "rev-vdW-DF2": -0.92, "optB88-vdW": -0.95, "spread": "0.19 eV (17%)"}, "vibrations": "calculated", "desorption": {"log10_prefactor_per_second_at_250_C": 16.7, "log10_rate_constant_per_second": {"r²SCAN+rVV10": [4.2, 6.6, 8.2], "rev-vdW-DF2": [6.4, 8.4, 9.7], "optB88-vdW": [6.1, 8.1, 9.5], "spread": [2.2, 1.8, 1.5]}}}, "fastest_reaction_by_r²SCAN+rVV10_at_250_C": {"equation": "AcOH → OAc* + H*, by O–H scission", "doubts": ["Some of these results are doubtful; see the notes after them."], "sort": "scission of its O–H bond", "lengths_at_its_top_Å": {"O–H, parting": 1.25}, "bader_charge_of_the_gas's_atoms_at_its_end_e": -0.89, "barrier_eV": {"r²SCAN+rVV10": 0.39, "rev-vdW-DF2": 0.41}, "top_eV": {"r²SCAN+rVV10": -0.72, "rev-vdW-DF2": -0.51, "optB88-vdW": -0.51, "spread": "0.21 eV (29%)"}, "reaction_energy_eV": {"r²SCAN+rVV10": -2.26, "rev-vdW-DF2": -1.93, "optB88-vdW": -1.94, "spread": "0.33 eV (15%)"}, "vibrations": "calculated and estimated", "log10_prefactor_per_second_at_250_C": 12.8, "notes_on_the_results": {"doubts": ["Its reaction energy is that of a lower form of the product, to which no way was calculated."]}}, "log10_rate_of_the_fastest_reaction_per_site_per_second": {"r²SCAN+rVV10": [5.5, 5.5, 5.4], "rev-vdW-DF2": [5.5, 5.5, 5.4], "optB88-vdW": [5.5, 5.5, 5.4], "spread": [0.0, 0.0, 0.0]}, "other_reactions": [{"equation": "AcOH → C₂H₃O₂* + H*, by C–H scission", "doubts": ["Some of these results are doubtful; see the notes after them."], "r²SCAN+rVV10": {"reaction_energy_eV": -1.68}, "notes_on_the_results": {"doubts": ["Its reaction energy is that of a lower form of the product, to which no way was calculated."]}}]}, "SiO₂": {"cell": "1.45 nm², 101 atoms before the gas, 1×1 k-points and 540 eV", "whole_molecule": {"held_by": "2 hydrogen bonds between its O and the face's H and 1 hydrogen bond between its H and the face's O", "shortest_distances_Å": {"its O to the face's H": 1.74, "its H to the face's O": 1.82}, "bader_charge_of_the_bound_molecule_e": 0.03, "binding_energy_eV": {"r²SCAN+rVV10": -1.1, "rev-vdW-DF2": -1.05, "optB88-vdW": -1.18, "HSE06-D3(BJ)": -1.12, "ωB97M-V": -1.06, "spread": "0.13 eV (12%)"}, "vibrations": "calculated", "desorption": {"log10_prefactor_per_second_at_250_C": 17.8, "log10_rate_constant_per_second": {"r²SCAN+rVV10": [5.9, 8.2, 9.7], "rev-vdW-DF2": [6.5, 8.7, 10.1], "optB88-vdW": [4.9, 7.4, 9.0], "HSE06-D3(BJ)": [5.7, 8.0, 9.6], "ωB97M-V": [6.4, 8.6, 10.0], "spread": [1.6, 1.3, 1.1]}}}, "fastest_reaction_by_r²SCAN+rVV10_at_250_C": {"equation": "OH* + AcOH → OAc* + H₂O", "sort": "condensation of its O–H with the face's O–H group", "lengths_at_its_top_Å": {"O–H, parting": 1.17, "Si–O, parting": 1.78, "H–O, forming": 1.22, "Si–O, forming": 1.84}, "barrier_eV": {"r²SCAN+rVV10": 1.08, "rev-vdW-DF2": 1.09, "optB88-vdW": 1.15, "HSE06-D3(BJ)": 1.16, "ωB97M-V": 1.15, "spread": "0.08 eV (7%)"}, "top_eV": {"r²SCAN+rVV10": -0.02, "rev-vdW-DF2": 0.04, "optB88-vdW": -0.04, "HSE06-D3(BJ)": 0.04, "ωB97M-V": 0.09, "spread": "0.13 eV"}, "reaction_energy_with_the_by_product_in_the_gas_eV": {"r²SCAN+rVV10": 0.02, "rev-vdW-DF2": 0.08, "optB88-vdW": -0.01, "HSE06-D3(BJ)": 0.03, "ωB97M-V": -0.02, "spread": "0.10 eV"}, "the_same_with_the_product_settled_to_a_lower_form_which_the_rates_do_not_use_eV": {"r²SCAN+rVV10": -0.14, "rev-vdW-DF2": -0.14, "optB88-vdW": -0.2, "HSE06-D3(BJ)": -0.17, "ωB97M-V": -0.16, "spread": "0.06 eV (43%)"}, "desorption_barrier_of_the_by_product_eV": {"r²SCAN+rVV10": 0.55, "rev-vdW-DF2": 0.53, "optB88-vdW": 0.59, "HSE06-D3(BJ)": 0.54, "ωB97M-V": 0.48, "spread": "0.11 eV (20%)"}, "vibrations": "calculated", "log10_prefactor_per_second_at_250_C": 12.2}, "log10_rate_of_the_fastest_reaction_per_site_per_second": {"r²SCAN+rVV10": [-0.1, 0.0, 0.0], "rev-vdW-DF2": [-0.7, -0.6, -0.6], "optB88-vdW": [-0.5, 0.1, 0.1], "HSE06-D3(BJ)": [-0.9, -0.6, -0.6], "ωB97M-V": [-1.3, -1.1, -0.9], "spread": [1.2, 1.2, 1.0]}, "other_reactions": [{"equation": "AcOH → OAc* + H*, by O–H scission, opening one of the face's Si–O bonds", "doubts": ["Its top is the highest structure on the lowest way through all that DFT's search calculated, and may be no true saddle.", "Some of these results are doubtful; see the notes after them."], "r²SCAN+rVV10": {"reaction_energy_eV": -0.92}, "notes_on_the_results": {"doubts": ["At 250 °C its product mostly falls back.", "Its top has no imaginary vibration among the atoms that were moved, so it's very flat, or needs more of the face to move."]}}]}}, "inhibitor_layers": {"Ru(0001)": {"form": "a layer of C₂H₃O₂ from AcOH, held by O–Ru bonds (AcOH → C₂H₃O₂* + ½ H₂)", "molecules_in_the_cell": 12, "molecules_per_nm2": 7.6, "height_Å": 4.6, "bonds_to_the_face": {"O–Ru": {"for_each_molecule": 2.0, "mean_Å": 2.08}}, "share_of_the_face_hidden_from_above": 0.99, "widest_opening_from_above_Å": 0.4, "widest_opening_with_one_missing_Å": 2.1, "energy_of_adding_the_first_eV": {"r²SCAN+rVV10": -1.55, "rev-vdW-DF2": -1.35, "optB88-vdW": -1.44, "spread": "0.20 eV (13%)"}, "loss_by_heat": {"equation": "C₂H₃O₂* → C₂H₃O* + O*", "doubts": ["An acid's layer on a metal may also decompose by C–H scission, which wasn't searched, and so may go far sooner than this.", "Some of these results are doubtful; see the notes after them."], "top_eV": {"r²SCAN+rVV10": 2.78, "rev-vdW-DF2": 2.71, "optB88-vdW": 2.79, "spread": "0.08 eV (3%)"}, "reaction_energy_eV": {"r²SCAN+rVV10": 2.07, "rev-vdW-DF2": 2.01, "optB88-vdW": 2.04, "spread": "0.06 eV (3%)"}, "vibrations": "calculated and estimated", "log10_rate_of_crossing_its_top_per_molecule_per_second": {"r²SCAN+rVV10": [-19.1, -12.9, -8.7], "rev-vdW-DF2": [-18.3, -12.3, -8.2], "optB88-vdW": [-19.3, -13.0, -8.8], "spread": [1.0, 0.7, 0.6]}, "notes_on_the_results": {"doubts": ["By r²SCAN+rVV10 at 250 °C its product mostly falls back, so its rate of crossing is an upper limit on its decomposing by this path.", "In C₂H₃O₂* → C₂H₃O* + O* nothing was followed to the gas. Its products lie where the path ended, which may be far above their lowest places. So the molecule may decompose nearly as fast as it crosses that top."]}}, "loss_by_H₂": {"equation": "C₂H₃O₂* + H₂ → AcOH + H*", "doubts": ["Some of these results are doubtful; see the notes after them."], "reaction_energy_with_the_by_product_in_the_gas_eV": {"r²SCAN+rVV10": 1.78, "rev-vdW-DF2": 1.55, "optB88-vdW": 1.76, "spread": "0.23 eV (13%)"}, "vibrations": "calculated", "notes_on_the_results": {"doubts": ["This is of H₂'s binding. The face has rearranged under the bound molecule, in that 1 of its Ru–O bonds parted. The binding includes that, and no barrier to it was searched for."]}}}, "SiO₂": {"form": "a layer of C₂H₃O₂ from AcOH, held by O–Si bonds, in place of some of the face's OH (AcOH + OH* → C₂H₃O₂* + H₂O)", "molecules_in_the_cell": 5, "molecules_per_nm2": 3.4, "height_Å": 2.2, "bonds_to_the_face": {"O–Si": {"for_each_molecule": 1.0, "mean_Å": 1.65}}, "hydrogen_bonds": {"the face's O–H to its O": {"for_each_molecule": 0.2, "mean_Å": 1.73}}, "share_of_the_face_hidden_from_above": 0.6, "widest_opening_from_above_Å": 4.5, "widest_opening_with_one_missing_Å": 7.0, "face's_protons_left_in_the_cell": {"O–H": 1}, "energy_of_adding_the_first_eV": {"r²SCAN+rVV10": -0.14, "rev-vdW-DF2": -0.14, "optB88-vdW": -0.2, "HSE06-D3(BJ)": -0.17, "ωB97M-V": -0.16, "spread": "0.06 eV (43%)"}, "loss_by_heat": {"equation": "C₂H₃O₂* + H* → AcOH", "doubts": ["Some of these results are doubtful; see the notes after them."], "top_eV": {"r²SCAN+rVV10": 1.04, "rev-vdW-DF2": 0.92, "optB88-vdW": 0.96, "HSE06-D3(BJ)": 1.13, "ωB97M-V": 1.04, "spread": "0.21 eV (20%)"}, "reaction_energy_with_the_by_product_in_the_gas_eV": {"r²SCAN+rVV10": 1.58, "rev-vdW-DF2": 1.35, "optB88-vdW": 1.54, "HSE06-D3(BJ)": 1.57, "ωB97M-V": 1.6, "spread": "0.25 eV (16%)"}, "vibrations": "calculated", "log10_rate_per_molecule_per_second": {"r²SCAN+rVV10": [0.2, 3.3, 5.2], "rev-vdW-DF2": [2.6, 4.8, 6.3], "optB88-vdW": [0.8, 3.9, 5.8], "HSE06-D3(BJ)": [0.0, 2.8, 4.6], "ωB97M-V": [0.0, 3.3, 5.2], "spread": [2.6, 2.0, 1.7]}, "notes_on_the_results": {"doubts": ["The step C₂H₃O₂* + H* → AcOH uses up a cell's 1 remaining acidic H, so by itself it can take at most 1 of its 5 molecules, and only thins the layer.", "The layer is crowded, in that its weakest molecule gains 0.3 eV less than a lone one in r²SCAN+rVV10. Any one molecule's loss can relieve that, so a fast loss may only thin the layer."]}}, "loss_by_H₂": {"equation": "C₂H₃O₂* + H₂ → AcOH + H*", "doubts": ["Some of these results are doubtful; see the notes after them."], "reaction_energy_with_the_by_product_in_the_gas_eV": {"r²SCAN+rVV10": 1.15, "rev-vdW-DF2": 1.04, "optB88-vdW": 1.22, "HSE06-D3(BJ)": 1.04, "ωB97M-V": 1.14, "spread": "0.18 eV (16%)"}, "vibrations": "calculated", "notes_on_the_results": {"doubts": ["The layer is crowded, in that its weakest molecule gains 0.3 eV less than a lone one in r²SCAN+rVV10. Any one molecule's loss can relieve that, so a fast loss may only thin the layer."]}}}}, "precursor_on_a_full_layer": {"Ru(0001)": {"cell": "1.57 nm², with 184 atoms in the slab and its layer, 2×2 k-points and a cutoff of 540 eV", "whole_molecule": {"held_by": "no bond or hydrogen bond, going by distances", "shortest_distances_Å": {"its O to an inhibitor's H": 2.69}, "height_of_its_Ru_above_the_undisturbed_layer's_highest_heavy_atom_Å": 4.0, "bader_charge_of_the_bound_molecule_e": -0.01, "binding_energy_eV": {"r²SCAN+rVV10": -0.39, "rev-vdW-DF2": -0.3, "optB88-vdW": -0.48, "spread": "0.18 eV (46%)"}, "vibrations": "estimated", "desorption": {"log10_rate_constant_per_second": {"r²SCAN+rVV10": ["at once", "at once", "at once"], "rev-vdW-DF2": ["at once", "at once", "at once"], "optB88-vdW": ["at once", "at once", "at once"]}}}, "fastest_reaction_by_r²SCAN+rVV10_at_250_C": {"equation": "[C₂H₃O₂]* + Ru(tmm)(CO)₃ → [C₂H₃O₂]Ru(tmm)(CO)₂* + CO, where the inhibitor's group is in square brackets", "doubts": ["Some of these results are doubtful; see the notes after them."], "sort": "an attack at a lone pair of the inhibitor's O", "lengths_at_its_top_Å": {"Ru–C, parting": 2.69, "Ru–O, forming": 2.68}, "barrier_eV": {"r²SCAN+rVV10": 2.38, "rev-vdW-DF2": 2.35, "optB88-vdW": 2.26, "spread": "0.12 eV (5%)"}, "reaction_energy_with_the_by_product_in_the_gas_eV": {"r²SCAN+rVV10": 1.54, "rev-vdW-DF2": 1.6, "optB88-vdW": 1.37, "spread": "0.23 eV (15%)"}, "desorption_barrier_of_the_by_product_eV": {"r²SCAN+rVV10": 0.13, "rev-vdW-DF2": 0.12, "optB88-vdW": 0.18, "spread": "0.06 eV (46%)"}, "vibrations": "estimated", "log10_prefactor_per_second_at_250_C": 12.8, "notes_on_the_results": {"doubts": ["Its saddle wasn't followed down to the reactants and the products."]}}, "log10_rate_of_the_fastest_reaction_per_site_per_second": {"r²SCAN+rVV10": [-24.2, -19.8, -16.7], "rev-vdW-DF2": [-24.9, -20.3, -17.2], "optB88-vdW": [-21.7, -17.7, -15.0], "spread": [3.2, 2.6, 2.2]}}, "SiO₂": {"note": "These take the layer as given, though r²SCAN+rVV10 doesn't show it to stay at 150 or 250 or 350 °C.", "cell": "1.45 nm², with 126 atoms in the slab and its layer, 1×1 k-points and a cutoff of 540 eV", "whole_molecule": {"held_by": "no bond or hydrogen bond, going by distances", "shortest_distances_Å": {"its C to an inhibitor's O": 3.03}, "height_of_its_Ru_above_the_undisturbed_layer's_highest_heavy_atom_Å": 0.7, "bader_charge_of_the_bound_molecule_e": 0.01, "binding_energy_eV": {"r²SCAN+rVV10": -0.61, "rev-vdW-DF2": -0.54, "optB88-vdW": -0.8, "HSE06-D3(BJ)": -0.64, "ωB97M-V": -0.66, "spread": "0.26 eV (43%)"}, "vibrations": "estimated", "desorption": {"log10_prefactor_per_second_at_250_C": 17.6, "log10_rate_constant_per_second": {"r²SCAN+rVV10": [11.6, 12.8, "at once"], "rev-vdW-DF2": [12.5, "at once", "at once"], "optB88-vdW": [9.4, 12.0], "HSE06-D3(BJ)": [11.2, 12.4, "at once"], "ωB97M-V": [12.3, "at once"]}}}, "fastest_reaction_by_r²SCAN+rVV10_at_250_C": {"equation": "[C₂H₃O₂]* + Ru(tmm)(CO)₃ → [C₂H₃O₂]Ru(tmm)(CO)₂* + CO, where the inhibitor's group is in square brackets", "doubts": ["Some of these results are doubtful; see the notes after them."], "sort": "an attack at a lone pair of the inhibitor's O", "lengths_at_its_top_Å": {"Ru–C, parting": 2.78, "Ru–O, forming": 2.63}, "barrier_eV": {"r²SCAN+rVV10": 1.86, "rev-vdW-DF2": 1.84, "optB88-vdW": 1.81, "HSE06-D3(BJ)": 1.89, "ωB97M-V": 1.73, "spread": "0.16 eV (9%)"}, "reaction_energy_with_the_by_product_in_the_gas_eV": {"r²SCAN+rVV10": 0.91, "rev-vdW-DF2": 0.96, "optB88-vdW": 0.74, "HSE06-D3(BJ)": 0.88, "ωB97M-V": 0.65, "spread": "0.31 eV (34%)"}, "desorption_barrier_of_the_by_product_eV": {"r²SCAN+rVV10": 0.15, "rev-vdW-DF2": 0.15, "optB88-vdW": 0.23, "HSE06-D3(BJ)": 0.18, "ωB97M-V": 0.17, "spread": "0.08 eV (53%)"}, "vibrations": "estimated", "log10_prefactor_per_second_at_250_C": 13.5, "notes_on_the_results": {"doubts": ["Its saddle wasn't followed down to the reactants and the products."]}}, "log10_rate_of_the_fastest_reaction_per_site_per_second": {"r²SCAN+rVV10": [-15.7, -12.7, -10.7], "rev-vdW-DF2": [-16.3, -13.2, -11.1], "optB88-vdW": [-12.9, -10.5, -8.8], "HSE06-D3(BJ)": [-15.6, -12.6, -10.6]}, "other_reactions": [{"equation": "O–H* + Ru(tmm)(CO)₃ → O–Ru(CO)₃(tmm·H)*", "doubts": ["Some of these results are doubtful; see the notes after them."], "notes_on_the_results": {"doubts": ["At 250 °C its product mostly falls back.", "Its saddle wasn't followed down to the reactants and the products.", "Other bonds changed too, or an inhibitor was pushed up, and the energies include that."]}}]}}, "precursor_on_a_layer_with_one_molecule_missing": {"Ru(0001)": {"cell": "1.57 nm², with 177 atoms in the slab and its layer, 2×2 k-points and a cutoff of 540 eV", "doubts": ["Some of these results are doubtful; see the notes after them."], "whole_molecule": {"held_by": "no bond or hydrogen bond, going by distances", "shortest_distances_Å": {"its C to an inhibitor's H": 2.66}, "height_of_its_Ru_above_the_undisturbed_layer's_highest_heavy_atom_Å": 2.7, "bader_charge_of_the_bound_molecule_e": -0.02, "binding_energy_eV": {"r²SCAN+rVV10": -0.47, "rev-vdW-DF2": -0.32, "optB88-vdW": -0.59, "spread": "0.27 eV (57%)"}, "vibrations": "estimated", "desorption": {"log10_rate_constant_per_second": {"r²SCAN+rVV10": ["at once", "at once", "at once"], "rev-vdW-DF2": ["at once", "at once", "at once"], "optB88-vdW": [11.9, 13.0, "at once"]}}}, "fastest_reaction_by_r²SCAN+rVV10_at_250_C": {"equation": "Ru(tmm)(CO)₃ → C₇H₅O₃Ru* + H*, by C–H scission", "doubts": ["Some of these results are doubtful; see the notes after them."], "sort": "scission of one of its C–H bonds", "lengths_at_its_top_Å": {"C–H, parting": 1.56}, "barrier_eV": {"r²SCAN+rVV10": 1.99, "rev-vdW-DF2": 2.15, "optB88-vdW": 2.32, "spread": "0.33 eV (17%)"}, "top_eV": {"r²SCAN+rVV10": 1.52, "rev-vdW-DF2": 1.83, "optB88-vdW": 1.74, "spread": "0.31 eV (20%)"}, "reaction_energy_eV": {"r²SCAN+rVV10": 1.07, "rev-vdW-DF2": 1.43, "optB88-vdW": 1.35, "spread": "0.36 eV (34%)"}, "vibrations": "estimated", "log10_prefactor_per_second_at_250_C": 11.5, "notes_on_the_results": {"doubts": ["By r²SCAN+rVV10 at 250 °C its H could return within a second, so its rate holds only if that H is carried off."]}}, "log10_rate_of_the_fastest_reaction_per_site_per_second": {"r²SCAN+rVV10": [-18.5, -15.4, -13.2], "rev-vdW-DF2": [-22.2, -18.3, -15.7], "optB88-vdW": [-21.0, -17.2, -14.5], "spread": [3.7, 2.9, 2.5]}, "other_reactions": [{"equation": "[C₂H₃O₂]* + Ru(tmm)(CO)₃ → [C₂H₃O₂]Ru(tmm)(CO)₂* + CO, where the inhibitor's group is in square brackets", "doubts": ["Its by-product was started where a simple model of dispersion holds it well, so it may bind more strongly elsewhere on the surface.", "Some of these results are doubtful; see the notes after them."], "r²SCAN+rVV10": {"reaction_energy_with_the_by_product_in_the_gas_eV": 1.53}, "notes_on_the_results": {"doubts": ["Its saddle wasn't followed down to the reactants and the products."]}}], "notes_on_the_results": {"doubts": ["The search moved inhibitors by up to 2.1 Å across the face, and the energies include that. No barrier to those moves was calculated, so the layer may block more than this shows."]}}, "SiO₂": {"note": "These take the layer as given, though r²SCAN+rVV10 doesn't show it to stay at 150 or 250 or 350 °C.", "cell": "1.45 nm², with 121 atoms in the slab and its layer, 1×1 k-points and a cutoff of 540 eV", "whole_molecule": {"held_by": "no bond or hydrogen bond, going by distances", "shortest_distances_Å": {"its O to an inhibitor's C": 2.84}, "height_of_its_Ru_above_the_undisturbed_layer's_highest_heavy_atom_Å": 0.1, "bader_charge_of_the_bound_molecule_e": 0.0, "binding_energy_eV": {"r²SCAN+rVV10": -0.65, "rev-vdW-DF2": -0.53, "optB88-vdW": -0.79, "HSE06-D3(BJ)": -0.65, "ωB97M-V": -0.69, "spread": "0.26 eV (40%)"}, "vibrations": "estimated", "desorption": {"log10_prefactor_per_second_at_250_C": 17.6, "log10_rate_constant_per_second": {"r²SCAN+rVV10": [11.2, 12.4, "at once"], "rev-vdW-DF2": [12.6, "at once", "at once"], "optB88-vdW": [9.5, 11.0, 12.1], "HSE06-D3(BJ)": [11.1, 12.4, "at once"], "ωB97M-V": [10.6, 12.0, 12.9], "spread": [3.1, null, null]}}}, "fastest_reaction_by_r²SCAN+rVV10_at_250_C": {"equation": "O–H* + Ru(tmm)(CO)₃ → O–Ru(CO)₃(tmm·H)*", "doubts": ["Some of these results are doubtful; see the notes after them."], "sort": "addition of the face's O–H to its tmm ligand and its Ru", "lengths_at_its_top_Å": {"O–H, parting": 1.6, "H–C, forming": 1.23, "Ru–O, forming": 2.99}, "barrier_eV": {"r²SCAN+rVV10": 1.44, "rev-vdW-DF2": 1.32, "optB88-vdW": 1.26, "HSE06-D3(BJ)": 1.42, "ωB97M-V": 1.42, "spread": "0.18 eV (12%)"}, "top_eV": {"r²SCAN+rVV10": 0.79, "rev-vdW-DF2": 0.79, "optB88-vdW": 0.47, "HSE06-D3(BJ)": 0.77, "ωB97M-V": 0.73, "spread": "0.32 eV (41%)"}, "reaction_energy_eV": {"rev-vdW-DF2": -0.29, "optB88-vdW": -0.68, "HSE06-D3(BJ)": -0.39, "ωB97M-V": -0.5}, "vibrations": "calculated and estimated", "log10_prefactor_per_second_at_250_C": 12.5, "notes_on_the_results": {"doubts": ["By r²SCAN+rVV10 at 250 °C its product mostly falls back, so its rate rests on the assumed further step, and would be higher if that is quicker."]}}, "log10_rate_of_the_fastest_reaction_per_site_per_second": {"r²SCAN+rVV10": [-10.7, -10.4, -10.7], "rev-vdW-DF2": [-11.3, -11.0], "optB88-vdW": [-7.0, -8.0, -8.0], "HSE06-D3(BJ)": [-10.5, -10.8, -10.1], "ωB97M-V": [-9.9, -9.8, -8.6]}, "other_reactions": [{"equation": "Ru(tmm)(CO)₃ → Ru(tmm)(CO)₂* + CO", "r²SCAN+rVV10": {"reaction_energy_with_the_by_product_in_the_gas_eV": 1.31}}, {"equation": "[C₂H₃O₂]* + Ru(tmm)(CO)₃ → [C₂H₃O₂]Ru(tmm)(CO)₂* + CO, where the inhibitor's group is in square brackets", "doubts": ["Some of these results are doubtful; see the notes after them."], "r²SCAN+rVV10": {"reaction_energy_with_the_by_product_in_the_gas_eV": 0.98}, "notes_on_the_results": {"doubts": ["Its saddle wasn't followed down to the reactants and the products."]}}]}}, "comparison": {"about": "These are calculated steps on ideal slabs, and no forecast of whether or where a film grows, even where the methods agree. A rule that we built on such steps called 22 of 50 published cases of selective deposition rightly (44%), where always saying “no selectivity” gets 25. What follows comes from the same states as the rates above. The precursor's uptake is how often an empty site gains it for at least a second. Where the bound molecule stays that long, every collision is assumed to count, less any that a calculated saddle before that state turns back. Otherwise it's the collisions times the chance of its likeliest reaction that leaves its central atom there. It has a range where a product can fall back or carry that atom off, or where the whole molecule, if it ignored its neighbours, would fill most sites but leaves within a second, as the further step that uses that state up takes a second or no time. Where r²SCAN+rVV10 has a by-product leave within that second, its calculated exit is the further step, and gives no range. By our own criterion the inhibitor stays where a lone molecule takes the layer's form within 100 s at 100 Pa, and then can't return to the gas within a second. A form that loses an H to a metal, or an acidic one to a bare metallic nitride's N or a metal's adsorbed O (whose hop to the metal is assumed), stays instead unless it's over 0.2 eV uphill in free energy, with that H adsorbed or gone as H₂ at 0.1 Pa, and always where we lack the H's energy. The layer is then taken to be complete, unless heat removes one of its molecules, or takes one over the top of a scission on a metal (other than a β hydrogen's), within a second, which may only thin it, and the precursor then has no rate. Nor has it where a form that wouldn't last crosses such a top, or loses one of two fragments other than H, sooner than it returns to the gas. Otherwise, where no form stays the surface is taken to be clean, though a few molecules may still break there, and where only another form does, whose layer wasn't calculated, the precursor has no rate. A layer is full by our own cut-off on what a further molecule gains, and a missing molecule's site is as it was before the inhibitor came. Further bonds, cross-links and reactions of a molecule's leftover ligands are left out, and only a few sorts of loss were searched. A form that has given off a by-product is assumed not to return, though on a hydroxylated oxide it might, by taking a neighbouring OH's proton.", "the_inhibitor's_fate": {"Ru(0001)": {"note": "These leave out a possible way of decomposing, which wasn't searched.", "r²SCAN+rVV10": ["stays", "stays", "stays"], "rev-vdW-DF2": ["stays", "stays", "stays"], "optB88-vdW": ["stays", "stays", "stays"]}, "SiO₂": {"r²SCAN+rVV10": ["is thinned by heat", "is thinned by heat", "is thinned by heat"], "rev-vdW-DF2": ["is thinned by heat", "is thinned by heat", "is thinned by heat"], "optB88-vdW": ["is thinned by heat", "is thinned by heat", "is thinned by heat"], "HSE06-D3(BJ)": ["stays", "is thinned by heat", "is thinned by heat"], "ωB97M-V": ["is thinned by heat", "is thinned by heat", "is thinned by heat"]}}, "log10_of_the_precursor's_uptake_on_Ru(0001)_over_that_on_SiO₂": {"without the inhibitor": {"r²SCAN+rVV10": [7.6, 8.0, "7.0 to 9.6"], "rev-vdW-DF2": [8.5, "7.9 to 9.6", "7.5 to 11.0"], "optB88-vdW": [4.5, "4.7 to 6.4", "4.8 to 8.3"], "spread": [4.0, 3.3, 2.7]}}, "at_250_C": {"the inhibitor": "By r²SCAN+rVV10, on Ru(0001) the inhibitor stays, and on SiO₂ it is thinned by heat. On Ru(0001) the layer may decompose far sooner than calculated, by a scission that wasn't searched. On SiO₂ heat removes a better-held molecule of the layer in about 10^-3 s (C₂H₃O₂* + H* → AcOH, +1.6 eV), but that uses up the acidic H, and so only thins it. What that leaves can differ from the calculated gap. The film's own surface is like Ru(0001), so in this model further doses of the inhibitor would fare on the film as they do there.", "without the inhibitor": "By r²SCAN+rVV10, on Ru(0001) the precursor binds by 4.2 eV and stays, and is assumed to be taken up at every collision, which is an upper limit, as any barrier on its way in is left out. On Ru(0001) its bound state already has a bond far longer than in the gas, and so is partly reacted. On SiO₂ the precursor is taken up by reacting (O–H* + Ru(tmm)(CO)₃ → O–Ru(CO)₃(tmm·H)*), at about 10^-4 s⁻¹. Its calculated uptake is at least tenfold faster on Ru(0001) by all 3 methods."}}}